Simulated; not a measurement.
{"series": "IrHF5* + H* → IrF5* + H2*, on the clean faces of conductors", "what_changes": "the face", "about": "These values are gathered from the members' own records, and the series may have further members that aren't given here. A pair of members is compared in the methods that have both. The methods disagree on it if two put it in opposite orders, each by more than any stated margin, and it's otherwise too close to tell if one is within that margin. Signs are counted likewise. A percentage is null where the mean size is within the margin. Agreement between methods doesn't show that they're right.", "quantities": [{"quantity": "the reaction's energy, in eV", "methods_and_checks": ["Plane-wave PAW DFT. rev-vdW-DF2 made the structures and vibrations, from starts that learned potentials proposed, and r²SCAN+rVV10, optB88-vdW and RPBE are single points on those structures. optB88-vdW is close kin to rev-vdW-DF2, so their agreement shows little, and RPBE has no dispersion, so it binds large fragments too weakly. A star marks what is adsorbed. Each fragment is alone in its cell on a clean face, where a film that grows is crowded and rough. Energies are electronic, with no zero-point energy unless they say so. Against 9 binding energies of H, O and small molecules on Ru, Rh and Ir, derived from measurements, the mean absolute error was 0.33 eV (29% of the mean size) in rev-vdW-DF2, 0.49 (43%) in r²SCAN+rVV10, 0.33 (29%) in optB88-vdW and 0.29 (25%) in RPBE. In rev-vdW-DF2, all of them were too strong. RPBE's error is mostly that of NH₃ and two alkanes, which it binds too weakly or not at all. In rev-vdW-DF2, 7 differences between them of over 0.2 eV (0.61 on average) were 25% off, and 100% had the right sign. So rev-vdW-DF2 missed our pass mark (0.2 eV and 25%, with differences under 50% off and 85% right in sign). Trends between faces are barely tested. No measured case had a halogen, a precursor or a large ligand, or was on Mo or a compound. In all 26 whole reactions that were checked against tabulated enthalpies (of metal halides, carbonyls and RuO₄), all four methods put the way from the gaseous precursor to the film too far uphill, by a mean 1.6 to 1.9 eV a molecule (47% to 57% of the mean size). Their spread doesn't show this error, and how it's shared among the steps is unknown."], "members": [{"member": "Ir(111)", "rev-vdW-DF2": 0.35, "r²SCAN+rVV10": 0.4, "optB88-vdW": 0.29, "RPBE": 0.49}, {"member": "IrAl(110)", "rev-vdW-DF2": 0.22, "r²SCAN+rVV10": 0.44, "optB88-vdW": 0.15, "RPBE": 0.08}], "agreement": {"margin": 0.05, "all methods but RPBE": {"on_each_member's_sign": {"agree": 2, "disagree": 0}, "on_each_pair's_order": {"agree": 0, "disagree": 0, "too_close_to_tell": 1}}, "all methods": {"on_each_member's_sign": {"agree": 2, "disagree": 0}, "on_each_pair's_order": {"agree": 0, "disagree": 0, "too_close_to_tell": 1}}, "r²SCAN+rVV10 against rev-vdW-DF2": {"on_each_member's_sign": {"agree": 2, "disagree": 0}, "on_each_pair's_order": {"agree": 0, "disagree": 0, "too_close_to_tell": 1}, "mean_difference": 0.135, "mean_absolute_difference_as_percent_of_the_mean_size": 47.4, "mean_absolute_difference_in_changes_between_members_as_percent_of_their_mean_size": 130.8}, "optB88-vdW against rev-vdW-DF2": {"on_each_member's_sign": {"agree": 2, "disagree": 0}, "on_each_pair's_order": {"agree": 1, "disagree": 0}, "mean_difference": -0.065, "mean_absolute_difference_as_percent_of_the_mean_size": 22.8, "mean_absolute_difference_in_changes_between_members_as_percent_of_their_mean_size": 7.7}, "RPBE against rev-vdW-DF2": {"on_each_member's_sign": {"agree": 2, "disagree": 0}, "on_each_pair's_order": {"agree": 1, "disagree": 0}, "mean_difference": 0.0, "mean_absolute_difference_as_percent_of_the_mean_size": 49.1, "mean_absolute_difference_in_changes_between_members_as_percent_of_their_mean_size": 215.4}}}]}